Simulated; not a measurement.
{"formula": "BaSn4Bi2", "space_group": "C2/m", "property": "optical response and colour of a metal", "method": {"name": "r²SCAN+rVV10", "program": "dft", "known_error": "In our tests on 21 metals, its reflectance near 633 nm missed the measured one by 4 percentage points in the median, but by 19 to 28 in copper, TiN and AuAl₂, and in an earlier test by 38 in VN."}, "notes": ["The spectrum is that of independent particles, without local fields or spin–orbit coupling. The free electrons' damping isn't calculated, but taken as 0.1 eV. The transitions between bands are smeared by 0.1 eV, and their lifetimes, which would smooth peaks and dips, are left out.", "A reflectance is a flat surface's at normal incidence, and the colour is that of its mirror reflection in daylight. They and ε are means over polarisations. The film is free-standing and has that mean ε, and the sunlight is AM1.5G. The sphere is far smaller than the wavelength, and a value for a range is a mean over photon energy. The dip is the lowest clear local minimum from 390 to 750 nm, and its place is only rough.", "The lowest plasmon is taken as the first energy at which ε₁ rises through zero with an ε₂ under 2, or under 5 if that zero is sharp. The strongest peak of energy loss can lie far higher. Over 8 eV ε₁ often grazes zero, so the plasmon can be many eV wide, and another zero could have counted. Its energy hasn't been tested against measurement."], "structure": {"cell": {"a": 12.633, "b": 4.338, "c": 8.152, "beta": 104.61}, "sites": [["Ba", "2a", 0, 0, 0], ["Sn", "4i", 0.1486, 0, 0.4496], ["Sn", "4i", 0.4405, 0, 0.3188], ["Bi", "4i", 0.255, 0, 0.8462]], "relaxed_in": "r²SCAN+rVV10", "starting_structure": "a calculated one from the Alexandria database"}, "values": {"unscreened_plasma_energy_of_free_electrons_eV": 4.86, "least_unscreened_plasma_energy_over_polarisations_eV": 4.66, "polarisation_of_plasmon_and_onset": "none, as they are those of the mean ε", "lowest_plasmon_eV": 12.34, "interband_onset_eV": null, "reflectance_percent": {"450 nm": 69, "550 nm": 69, "633 nm": 71, "650 nm": 71}, "permittivity_at_633_nm": {"ε1": -16, "ε2": 31}, "dip_in_reflectance": {"wavelength_nm": 480, "reflectance_percent": 68}, "interband_ε2": {"0.5 eV": 82, "0.75 eV": 71, "1 eV": 60, "1.25 eV": 51, "1.5 eV": 44, "2 eV": 30, "3 eV": 15, "5 eV": 3.9}, "plasmonic_quality_−ε1/ε2_at_633_nm": 0.52, "colour_CIELAB": {"L*": 87, "a*": 2, "b*": 0, "C*": 2}, "sunlight_absorbed_by_an_opaque_piece_percent": 29, "daylight_through_a_10_nm_film_percent": 15, "width_of_hyperbolic_range_eV": 0.0, "absorption_of_a_small_sphere_in_water_um2_per_um3": {"400 to 700 nm": 10, "700 to 1350 nm": 2.9}, "mean_interband_ε2_from_800_to_2500_nm": 61}, "ground_state": {"method": "r²SCAN+rVV10", "program": "dft", "energy_above_hull_meV_per_atom": 140, "magnetic_order": "none"}, "notes_on_the_results": {"notes": ["The free electrons' plasma energy is 4.86 eV (5.1 nearly perpendicular to the ab plane, 4.9 along b and 4.7 at 6° from a). With the transitions between bands, the lowest plasmon lies at 12.34 eV, where the mean ε₁ rises through zero and ε₂, with the free electrons' part, is 0.48.", "The mean ε₂ of the transitions between bands is already over 1 at 0.3 eV, the lowest energy that is looked at, so no onset is given. A clear window, in which it stays under 1 just above the plasmon, is looked for only where the plasmon lies under 5 eV.", "At 633 nm, depending on the polarisation, the reflectance runs from 69 to 73%, a contrast of 4 points.", "The absorption of a small sphere of it in water has no strong, clear peak between 0.5 and 5 eV, but rises to 104 μm² per μm³ by 5 eV. The sphere's plasmon needs ε₁ near −3.5 and a small ε₂."]}, "run_times": {"this_property": ["r²SCAN+rVV10 single point with independent-particle optics (7 atoms, 288 k-points, 113 bands, k·p interpolation between the k-points): 47 s on 16 vCPUs (AMD EPYC)."]}}